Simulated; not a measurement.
{"formula": "MgBe2F6", "space_group": "C2/c", "property": "relaxed structure and formation energy", "method": {"name": "r²SCAN", "program": "dft", "known_error": "On oxides and halides in our tests, it missed measured formation enthalpies by 0.07 eV per atom and volumes by 1% on average. Its competing phases and elements may have used any of our builds. Put on one zero, their energies agreed within 0.13 meV per atom in nine of ten, but about one magnetic run in fifty ended in another state."}, "notes": ["A learned potential took the relaxation's first steps, and DFT finished it. No distortion of lower symmetry was looked for, except any that an order of spins or orbitals brings, so the crystal may be unstable against one.", "The hull is built from a list of measured and predicted phases of these elements, in the same method. Most of those were relaxed by a learned potential and then loosely by DFT, which in a few left the potential's cell as it was.", "A label such as F1 counts that element's sites, in the structure's order.", "The formation energy is relative to hcp Mg, hcp Be and F₂ molecules.", "Our list of phases has no other structure of this formula, so none was compared.", "The gap of a halide in r²SCAN is typically 25 to 35% too narrow, by our tests."], "values": {"formation_energy_eV_per_atom": -3.601, "energy_above_hull_meV_per_atom": 12, "cohesive_energy_eV_per_atom": 5.22, "band_gap_eV": 8.89, "gap_is_direct": false, "least_direct_gap_eV": 8.92, "density_g_per_cm3": 2.65, "volume_Å3_per_atom": 10.88, "magnetic_order": "none", "dimensions_of_bonding": 3, "is_polar": false, "nearest_neighbours_Å": {"Be–F": 1.52, "Mg–F": 1.92}, "neighbours": {"Mg": "6 F (2 at 1.92, 2 at 2.01 and 2 at 2.06 Å) [MgF₆ octahedron, angles 79 to 99°]", "Be": "4 F at 1.52 to 1.60 Å [BeF₄ tetrahedron, angles 105 to 113°]", "F1": "1 Be at 1.60 Å and 2 Mg at 2.01 and 2.06 Å", "F2": "1 Be at 1.52 Å and 1 Mg at 1.92 Å", "F3": "2 Be at 1.55 and 1.56 Å (144° apart)"}, "shortest_distances_of_other_pairs_Å": {"Be–Be": 2.95, "Mg–Mg": 3.15, "Mg–Be": 3.17}, "lowest_mixture_of_other_formulas": [{"formula": "BeF2", "space_group": "P3_121", "share_of_atoms": 0.667, "formation_energy_eV_per_atom": -3.503, "structure_is_from": "the Materials Project"}, {"formula": "MgF2", "space_group": "P4_2/mnm", "share_of_atoms": 0.333, "formation_energy_eV_per_atom": -3.835, "structure_is_from": "the Materials Project"}], "energy_above_that_mixture_meV_per_atom": 12}, "structure": {"cell": {"a": 9.374, "b": 8.615, "c": 5.141, "beta": 109.32}, "sites": [["Mg", "4e", 0, 0.1052, 0.25], ["Be", "8f", 0.1987, 0.416, 0.2363], ["F", "8f", 0.1211, 0.0698, 0.6479], ["F", "8f", 0.145, 0.2489, 0.2015], ["F", "8f", 0.1447, 0.4965, 0.4582]], "relaxed_in": "r²SCAN", "before_relaxation": {"source": "a calculated one from the Alexandria database", "space_group": "C2/c", "cell": {"a": 9.542, "b": 8.748, "c": 5.207, "beta": 109.35}, "sites": [["Mg", "4e", 0, 0.1073, 0.25], ["Be", "8f", 0.1998, 0.4164, 0.2369], ["F", "8f", 0.1211, 0.0691, 0.6469], ["F", "8f", 0.1444, 0.2515, 0.2042], ["F", "8f", 0.1467, 0.499, 0.457]]}}, "notes_on_the_results": {"notes": ["Through its 6 F, Mg shares edges with 2 Mg, and corners with 6 Be. Through its 4 F, Be shares corners with 3 Mg and 2 Be (Be–F–Be 144°).", "No moments survive from a start with parallel spins.", "The band gap is indirect, from the zone-boundary point k = (1, 0, 0) to Γ. The least direct gap lies at Γ. Here k is in the reciprocal axes of the conventional cell."]}, "run_times": {"relaxation_and_ground_state": ["The learned potential PET-MAD, first guess at the structure, which DFT may not use (18 atoms): 14 s on 4 vCPUs (AMD EPYC).", "r²SCAN single point (18 atoms, 48 k-points, spin-polarised): 6 s on 4 vCPUs (AMD EPYC).", "r²SCAN single point (18 atoms, 196 k-points): 6 s on 16 vCPUs (Intel Xeon).", "r²SCAN relaxation (18 atoms, 48 k-points, 4 steps): 5 s on 16 vCPUs (Intel Xeon).", "r²SCAN single point with band energies (18 atoms, 48 k-points, bands at 106 k-points): 10 s on 16 vCPUs (Intel Xeon).", "r²SCAN single point with band energies (18 atoms, 48 k-points, bands at 10 k-points): 4 s on 4 vCPUs (AMD EPYC).", "Together these used 7.2 vCPU-minutes."]}}